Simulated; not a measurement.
{"subject": "a clean grain boundary", "material": "Au (fcc)", "boundary": "Σ13 (320)[001] symmetric tilt boundary", "method": "Plane-wave PAW DFT in our DFT code, at 0 K, without vibrations or spin–orbit coupling. The cell is a periodic bicrystal of 44 atoms, with two equivalent boundaries about 13 Å apart. r²SCAN relaxed its atoms (to 0.01 eV/Å, from a shaken start in place of the program's test for saddles) and its third vector, with the other two held at r²SCAN's bulk lattice. The boundary's energy is the bicrystal's excess over the perfect crystal, on the same k-points in the plane. The work of separation is the energy to part one boundary into two faces in the same repeat, so it has no plastic work and no larger reconstruction. The faces are as the cut leaves them, and may keep part of the boundary. r²SCAN relaxed the faces on a coarser mesh, and their energy is on the bicrystal's. The values in PBEsol and RPBE are single points on r²SCAN's structures, scaled evenly to each method's own bulk volume. The bicrystal's mesh has 110 k-points, a Gaussian smearing of 0.15 eV is extrapolated to none, and the smooth cutoff's middle is 450 eV in r²SCAN, 450 eV in PBEsol and 450 eV in RPBE. The search for lower electronic states was on for these energies.", "search": "Potentials only proposed the structures. 2,481 trials, many with annealing, varied the grains' slide and the boundary's number of atoms, in repeats of up to 2 coincidence cells. Most ran on the learned potential NEP89, and the learned potential PET-MAD ranked the best. The first two searches, which were independent, ended on the same energy. r²SCAN relaxed 3 candidates, and this is the lowest that ended soundly, or the simplest within 0.003 J/m² plus 0.7% of it. The cut is the weakest that the potential found among 21 flat and wavy ones, with the two weakest compared in r²SCAN.", "lab_check": "This sort missed its lab check, of clean boundaries in metals. The median of three of our higher-energy boundaries stood for a polycrystal. The energies were measured hot, and ours are at 0 K. Works of separation are unchecked.", "our_tests": "These are of samples from all our crystals. Of 62 boundaries searched again, about three times as long and from other seeds, 4 fell by 3 to 5% in energy and no other by over 1%. In 30, grains 1.7 times as thick changed the energy by 1.3% on average (at most 6.5%), and the excess volume by 0.03 Å (10% of its mean). Relaxing 13 again, with no symmetry and the program's own tolerances and test for saddles, left 12 within 0.5%, while one grain of the other transformed. On six, VASP's r²SCAN was within 3% of our DFT code's in the work of separation, and in the energy within 4%, or 0.003 J/m² for a twin of 0.02.", "geometry": {"relation": "The upper grain is the lower one turned by 180° about the boundary's normal.", "disorientation_deg": 22.6, "lower_grain's_directions": {"x": "[001]", "y": "[2-30]"}, "r²SCAN_lattice_constants_A": [4.124, 4.124, 4.124], "in_series": ["symmetric tilt about [001], at 67.4° (the tilt angle, which is 0° on (100))"]}, "boundary_energy_J_m2": {"r²SCAN": 0.376, "PBEsol": 0.491, "RPBE": 0.313}, "work_of_separation_J_m2": {"r²SCAN": 1.88, "PBEsol": 2.1, "RPBE": 1.11}, "agreement": "The methods agree on the sign of the boundary's energy, and span 47% of r²SCAN's value. The methods agree on the sign of the work of separation, and span 53% of r²SCAN's value.", "r²SCAN_plain_faces": {"about": "r²SCAN relaxed the perfect crystal's slab, 14 Å thick or more and in its smallest repeat, at the flat cut on this plane that the potential found weakest. Where the grains' planes differ, it's the mean of their two slabs. The work to those faces is the work of that cleaving less the boundary's energy.", "work_of_cleaving_the_perfect_crystal_J_m2": 2.26, "work_of_separation_to_those_faces_J_m2": 1.88}, "r²SCAN_form": {"about": "A bond joins atoms within 3.52 Å. An atom is disturbed if its nearest shells, of twelve or more atoms, lie, as a root mean square, over a tenth of the shortest bond from their places in either grain. A hole's radius is the distance from its middle to the nearest nucleus. Counts are for one boundary.", "excess_volume_A3_per_A2": 0.27, "repeat_in_coincidence_cells": 1, "repeat's_area_A2": 30.7, "the_boundary's_plane_is": "a mirror", "disturbed_atoms_per_nm2": 26.1, "net_bonds_missing_per_nm2": 9.8, "bonds_cut_in_separation_per_nm2": 42.4, "shortest_distances_A": {"bicrystal": {"Au–Au": 2.65}, "bulk": {"Au–Au": 2.92}}, "roomiest_hole's_radius_A": {"bicrystal": 2.25, "bulk": 2.06}}, "r²SCAN_sites": {"about": "The 10 most disturbed of the boundary's unlike sites, and then the bulk's.", "columns": ["element", "height_over_the_boundary_A", "in_each_repeat", "bonds", "shortest_bond_A", "mean_bond_A", "voronoi_volume_A3", "bader_charge_e"], "rows": [["Au", 0.0, 1, 13, 2.98, 3.06, 20.0, 0.03], ["Au", 1.33, 2, 10, 2.65, 2.84, 17.4, -0.03], ["Au", 0.0, 1, 11, 2.85, 2.91, 18.3, -0.01], ["Au", 1.94, 2, 11, 2.77, 2.95, 19.0, 0.0], ["Au", 1.43, 2, 12, 2.78, 2.95, 18.1, 0.0], ["Au", 2.83, 2, 12, 2.83, 2.92, 17.5, 0.0], ["Au", 4.01, 2, 12, 2.73, 2.93, 17.6, 0.0], ["Au", 3.12, 2, 12, 2.84, 2.95, 18.0, 0.01], ["Au", 4.96, 2, 12, 2.83, 2.93, 17.7, 0.0], ["Au", 4.37, 2, 12, 2.84, 2.92, 17.6, 0.0], ["Au", "bulk", null, 12, 2.92, 2.92, 17.5, 0.0]]}, "r²SCAN_other_forms": [{"repeat_in_coincidence_cells": 2, "boundary_energy_J_m2": 0.383, "excess_volume_A3_per_A2": 0.35}, {"repeat_in_coincidence_cells": 1, "boundary_energy_J_m2": 0.391, "excess_volume_A3_per_A2": 0.33}], "r²SCAN_structure": {"about": "The relaxed bicrystal, in Cartesian Å. One boundary lies at z = 12.85, and the other at about 0.", "cell": [[4.124, 0.0, 0.0], [-2.062, 7.436, 0.0], [0.0, 0.0, 25.71]], "atoms": ["Au 2.06 4.03 0.00", "Au 2.06 7.23 0.00", "Au 0.00 2.47 1.33", "Au 0.00 5.42 1.43", "Au 2.06 0.72 1.94", "Au 2.06 3.70 2.83", "Au 2.06 6.59 3.12", "Au 0.00 1.94 4.01", "Au 0.00 4.90 4.37", "Au 2.06 0.26 4.96", "Au 2.06 3.14 5.63", "Au 2.06 6.03 6.05", "Au 0.00 1.40 6.80", "Au 0.00 4.30 7.23", "Au 0.00 7.18 7.89", "Au 2.06 2.54 8.49", "Au 2.06 5.50 8.85", "Au 0.00 0.84 9.74", "Au 0.00 3.74 10.02", "Au 0.00 6.71 10.91", "Au 2.06 2.01 11.42", "Au 2.06 4.96 11.53", "Au 0.00 3.40 12.85", "Au 0.00 0.21 12.85", "Au 2.06 4.96 14.18", "Au 2.06 2.01 14.29", "Au 0.00 6.71 14.80", "Au 0.00 3.74 15.69", "Au 0.00 0.84 15.97", "Au 2.06 5.50 16.86", "Au 2.06 2.54 17.22", "Au 0.00 7.18 17.82", "Au 0.00 4.30 18.48", "Au 0.00 1.40 18.91", "Au 2.06 6.03 19.66", "Au 2.06 3.14 20.08", "Au 2.06 0.26 20.75", "Au 0.00 4.90 21.34", "Au 0.00 1.94 21.70", "Au 2.06 6.59 22.59", "Au 2.06 3.70 22.88", "Au 2.06 0.72 23.77", "Au 0.00 5.42 24.28", "Au 0.00 2.47 24.38"]}, "run_times": ["search for the boundary's low forms, on the learned potential NEP89 (in LAMMPS) and the learned potential PET-MAD, 2 runs: 344 to 383 s each on 16 vCPUs (AMD EPYC, Intel Xeon).", "r²SCAN relaxation of the bulk, in our DFT code (1 atoms): 11 s on 16 vCPUs (AMD EPYC).", "r²SCAN relaxation of one form of the boundary, with single points of it and of the perfect crystal, in our DFT code, 3 runs (42 to 86 atoms): 149 to 457 s each on 16 vCPUs (Intel Xeon, Intel Xeon 6975P-C).", "r²SCAN single points of the bicrystal and the perfect crystal, in our DFT code, 3 runs (42 to 86 atoms): 421 to 2,739 s each on 16 vCPUs (AMD EPYC, Intel Xeon).", "search for the weakest cut, on the learned potential PET-MAD (44 atoms): 47 s on 16 vCPUs (Intel Xeon).", "r²SCAN relaxation and single point of the cleaved cell, in our DFT code, 3 runs (25 to 44 atoms): 206 to 731 s each on 16 vCPUs (AMD EPYC, Intel Xeon, Intel Xeon 6975P-C).", "PBEsol relaxation of the bulk, in our DFT code (1 atoms): 11 s on 16 vCPUs (AMD EPYC).", "PBEsol single points of the bicrystal and the perfect crystal, in our DFT code (44 atoms): 277 s on 16 vCPUs (AMD EPYC).", "PBEsol single point of the cleaved cell, in our DFT code (44 atoms): 286 s on 16 vCPUs (Intel Xeon).", "RPBE relaxation of the bulk, in our DFT code (1 atoms): 11 s on 16 vCPUs (AMD EPYC).", "RPBE single points of the bicrystal and the perfect crystal, in our DFT code (44 atoms): 489 s on 16 vCPUs (Intel Xeon).", "RPBE single point of the cleaved cell, in our DFT code (44 atoms): 289 s on 16 vCPUs (Intel Xeon 6975P-C).", "search for the perfect crystal's weakest flat cut, on the learned potential PET-MAD (25 atoms): 16 s on 8 vCPUs (AMD EPYC)."]}